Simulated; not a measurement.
{"formula": "Cd2SeS", "space_group": "P-4m2", "property": "second-order optical susceptibility", "method": {"name": "r²SCAN perturbation theory to third order, for the electrons at low frequency with the ions held, on the structure from r²SCAN+rVV10", "program": "The DFT code, with our own scripts for the figures over directions", "known_error": "In our tests on CdTe, ZnGeP₂, GaAs and ZnO, whose gaps in r²SCAN are under 1.5 eV, the largest entries were 1.2, 1.2, 1.35 and 3.2 times those measured with infrared light (ZnO's by Zu et al., arXiv:2304.14532), and a smaller entry was far rougher."}, "notes": ["The response has local fields but no excitons, and keeps r²SCAN's own gap, which is about 1.3 eV on its k-mesh, though a mesh can miss the band edges.", "d is half of χ⁽²⁾, in Voigt's notation with x, y and z along a, b and c. Symmetry, and Kleinman's at low frequency, gives the entries that aren't listed, and all change sign in the inverted crystal.", "A powder's d is Kurtz and Perry's root mean square over orientations, which ignores phase matching. The largest d is a size, without its sign.", "A direction in square brackets is a lattice vector's.", "The remaining notes are on the crystal's structure and ground state.", "The gap in r²SCAN+rVV10 is typically 20 to 30% too narrow, by our tests."], "values": {"powder_d_pm_per_V": 18.8, "largest_d_with_pump_and_harmonic_polarised_alike_pm_per_V": 25.7, "light_polarised_for_that_d": "along [201]", "d_pm_per_V": {"d31": 22.3}, "refractive_indices_for_light_polarised": {"across c": 2.452, "along c": 2.447}, "miller_ratio_pm_per_V": 0.15}, "measured": ["Measured on Cd2SeS (alloy, P63mc): refractive index 2.35 (film, transmission)."], "structure": {"cell": {"a": 4.226, "c": 5.973}, "sites": [["Cd", "2g", 0, 0.5, 0.2621], ["Se", "1a", 0, 0, 0], ["S", "1c", 0.5, 0.5, 0.5]], "relaxed_in": "r²SCAN+rVV10", "starting_structure": "a calculated one from the Open Quantum Materials Database"}, "ground_state": {"method": "r²SCAN+rVV10", "program": "dft", "energy_above_hull_meV_per_atom": 7, "magnetic_order": "none"}, "notes_on_the_results": {"notes": ["Miller's ratio is the powder's d over the cube of the mean linear susceptibility. The run bounds its own numerical error at 0.01 pm/V in an entry of d."]}, "run_times": {"this_property": ["r²SCAN DFPT Raman tensors and χ⁽²⁾ with their ground state (4 atoms, 144 k-points, 968-point k-mesh for the density and further k-points of its own for the field's response): 2.9 min on 16 vCPUs (AMD EPYC)."]}}